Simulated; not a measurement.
{"formula": "Mg2Ga3CrS8", "space_group": "R-3m", "property": "electric field gradients and quadrupole couplings", "method": {"name": "r²SCAN", "program": "dft", "known_error": "In our tests on 74 crystals, none a known magnet or with a U, 83 quadrupole couplings lay typically 10% from the measured ones, but small ones can be far off, and in four salts with nearly degenerate d orbitals Fe's Mössbauer splittings were mostly 1.6 to 3 times too large."}, "notes": ["The gradients are for atoms at rest. Vzz is the tensor's principal value of largest size. A coupling is the size of eQVzz/h, for the isotope's tabulated quadrupole moment Q (Stone, IAEA, INDC(NDS)-0833, 2021). A site's number counts its element's sites in the structure's order.", "The gradients are those of the magnetic state, whose order, uneven filling of the orbitals or slight distortion can give a site a gradient or an asymmetry that the structure's symmetry forbids. Where it makes a site's atoms differ, the largest is given. An NQR line leaves out the hyperfine field of that order, which would split it.", "The remaining notes are on the crystal's structure and ground state.", "r²SCAN can choose the wrong magnetic order, or give one to a crystal that really has none."], "caution": "The crystal's structure or ground state is in some doubt; see the notes after the results.", "structure": {"cell": {"a": 7.255, "c": 17.819}, "sites": [["Mg", "6c", 0, 0, 0.3744], ["Ga", "9d", 0.5, 0, 0.5], ["Cr", "3a", 0, 0, 0], ["S", "6c", 0, 0, 0.2387], ["S", "18h", 0.1506, 0.8494, 0.0856]], "relaxed_in": "r²SCAN", "starting_structure": "a calculated one from the Alexandria database"}, "values": {"sites": {"Mg": {"Vzz_1e21_V_per_m2": 0.026, "asymmetry": 0.0, "isotope": "25Mg", "quadrupole_coupling_size_MHz": 0.127, "highest_NQR_line_MHz": 0.038}, "Ga": {"Vzz_1e21_V_per_m2": -0.93, "asymmetry": 0.45, "Vzz_axis": "at 36° to its shortest bond (to S)", "isotope": "69Ga", "quadrupole_coupling_size_MHz": 3.86, "highest_NQR_line_MHz": 2.0}, "Cr": {"Vzz_1e21_V_per_m2": -0.79, "asymmetry": 0.0, "isotope": "53Cr", "quadrupole_coupling_size_MHz": 2.88, "highest_NQR_line_MHz": 1.44}, "S1": {"Vzz_1e21_V_per_m2": -2.49, "asymmetry": 0.0, "isotope": "33S", "quadrupole_coupling_size_MHz": 4.19, "highest_NQR_line_MHz": 2.09}, "S2": {"Vzz_1e21_V_per_m2": -2.26, "asymmetry": 0.3, "isotope": "33S", "quadrupole_coupling_size_MHz": 3.8, "highest_NQR_line_MHz": 1.93}}}, "ground_state": {"method": "r²SCAN", "program": "dft", "energy_above_hull_meV_per_atom": 93, "magnetic_order": "antiferromagnetic"}, "notes_on_the_results": {"notes": ["By Löwdin's projections, Ga's p orbital along the axis of Vzz holds 0.56 electrons, and the two across it 0.57 each on average. These counts move charge from anions to cations, so they compare only between sites with like neighbours, and to about 0.03 electron. In our tests an imbalance of under 0.2 electron followed the gradient poorly.", "The remaining notes are on the crystal's structure and ground state.", "Without a U, the gap in r²SCAN of a compound with moments on an open d shell can be several times too narrow."]}, "run_times": {"this_property": ["r²SCAN single point with electric field gradients (28 atoms, 98 k-points, spin-polarised): 18 s on 16 vCPUs (AMD EPYC).", "r²SCAN single point (28 atoms, 98 k-points, spin-polarised): 20 s on 16 vCPUs (AMD EPYC).", "Together these used 10 vCPU-minutes."]}}